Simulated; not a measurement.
{"formula": "HfMnRu2", "space_group": "Fm-3m", "property": "relaxed structure and formation energy", "method": {"name": "r²SCAN", "program": "dft", "known_error": "On magnetic metals in our tests, it missed measured formation enthalpies by 0.08 eV per atom and volumes by 2% on average. Its competing phases and elements may have used any of our builds. Put on one zero, their energies agreed within 0.13 meV per atom in nine of ten, but about one magnetic run in fifty ended in another state."}, "notes": ["A learned potential took the relaxation's first steps, and DFT finished it. No distortion of lower symmetry was looked for, except any that an order of spins or orbitals brings, so the crystal may be unstable against one.", "The values with spin–orbit coupling rest on a further run, with no atom moved and the spins started along c. All the others leave it out.", "The hull is built from a list of measured and predicted phases of these elements, in the same method. Most of those were relaxed by a learned potential and then loosely by DFT, which in a few left the potential's cell as it was.", "In our tests the cohesive energies of 22 transition metals missed by 0.4 eV per atom on average, and a compound carries its elements' errors in proportion.", "The states at the Fermi level are averaged over about 0.1 eV.", "The formation energy is relative to hcp Hf, antiferromagnetic δ-Mn (lower in r²SCAN than its usual form) and hcp Ru.", "Our list of phases has no other structure of this formula, so none was compared.", "r²SCAN can give a metal moments that are too large, or that the real one lacks, and can choose the wrong order."], "caution": "Some of these results are doubtful; see the notes after them.", "structure": {"cell": {"a": 6.254}, "sites": [["Hf", "4a", 0, 0, 0], ["Mn", "4b", 0.5, 0.5, 0.5], ["Ru", "8c", 0.25, 0.25, 0.25]], "relaxed_in": "r²SCAN", "before_relaxation": {"source": "a calculated one from the Alexandria database", "space_group": "Fm-3m", "cell": {"a": 6.267}, "sites": [["Hf", "4a", 0, 0, 0], ["Mn", "4b", 0.5, 0.5, 0.5], ["Ru", "8c", 0.25, 0.25, 0.25]]}}, "values": {"formation_energy_eV_per_atom": -0.442, "energy_above_hull_meV_per_atom": 51, "cohesive_energy_eV_per_atom": 5.99, "band_gap_eV": 0.0, "states_at_fermi_level_per_eV_per_atom": 0.64, "unenhanced_sommerfeld_coefficient_mJ_per_K2_per_mol_of_atoms": 1.5, "density_g_per_cm3": 11.83, "volume_Å3_per_atom": 15.29, "magnetic_order": "antiferromagnetic", "kind_of_order_is_decided_in_this_method": true, "net_moment_μB_per_formula_unit": 0.0, "formation_energy_with_spin_orbit_eV_per_atom": -0.445, "band_gap_with_spin_orbit_eV": 0.0, "states_at_fermi_level_with_spin_orbit_per_eV_per_atom": 0.65, "dimensions_of_bonding": 3, "is_polar": false, "nearest_neighbours_Å": {"Hf–Ru": 2.71, "Mn–Ru": 2.71}, "neighbours": {"Hf": "8 Ru at 2.71 Å and 6 Mn at 3.13 Å", "Mn": "8 Ru at 2.71 Å and 6 Hf at 3.13 Å", "Ru": "4 Mn at 2.71 Å, 4 Hf at 2.71 Å and 6 Ru at 3.13 Å"}, "lowest_mixture_of_other_formulas": [{"formula": "HfRu", "space_group": "Pm-3m", "share_of_atoms": 0.5, "formation_energy_eV_per_atom": -0.864, "structure_is_from": "the Materials Project"}, {"formula": "MnRu", "space_group": "Pm-3m", "share_of_atoms": 0.5, "formation_energy_eV_per_atom": -0.122, "structure_is_by_analogy": true}], "energy_above_that_mixture_meV_per_atom": 51}, "notes_on_the_results": {"notes": ["In its magnetic order, a distortion strains the crystal by up to 0.4%, which is averaged out in the structure that is given."]}, "run_times": {"relaxation_and_ground_state": ["The learned potential PET-OMat, first guess at the structure, which DFT may not use (4 atoms): 9 s on 4 vCPUs (AMD EPYC).", "r²SCAN single point, 6 runs (spin-polarised): from 5 s (4 atoms, 5×5×5 k-mesh) to 22 s (8 atoms, 512 k-points, light settings) on 4 vCPUs (Intel Xeon), summing to 83 s.", "r²SCAN single point, 2 runs (spin-polarised): 7 s (8 atoms, 864 k-points) and 22 s (16 atoms, 256 k-points, light settings) on 16 vCPUs.", "r²SCAN relaxation (4 atoms, 9×9×9 k-mesh, spin-polarised, 5 steps): 10 s on 4 vCPUs (Intel Xeon).", "r²SCAN relaxation, 2 runs (spin-polarised): 11 s (4 atoms, 15×15×15 k-mesh, 4 steps) and 21 s (8 atoms, 338 k-points, 5 steps) on 16 vCPUs (Intel Xeon).", "r²SCAN single point with band energies (8 atoms, 864 k-points, bands at 180 k-points, spin-polarised): 47 s on 16 vCPUs (Intel Xeon).", "r²SCAN single point with density of states (8 atoms, 196 k-points, 1,568-point k-mesh for the density of states, spin-polarised): 20 s on 16 vCPUs (Intel Xeon).", "r²SCAN+SOC single point with density of states (8 atoms, 196 k-points, 1,568-point k-mesh for the density of states): 1.8 min on 16 vCPUs (Intel Xeon).", "Together these used 69 vCPU-minutes."]}}